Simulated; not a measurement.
{"formula": "Y6Au2TeSe3", "space_group": "C2/m", "property": "Bader charges", "method": {"name": "r²SCAN+rVV10, with Bader's analysis of the density", "program": "our DFT code", "known_error": "In our tests on over 100 crystals, our DFT code's and VASP's mean charges of an element differed by 0.01 e in the median, and by about 0.3 e at most, in perchlorates, where our DFT code's match a calculation with all the electrons."}, "notes": ["Sites are numbered by element in the order of the structure's list, and are given only where an element's atoms differ by 0.05 e or more.", "A Bader charge is not an oxidation state: in a salt it's usually smaller, and in an alloy it also counts how the atoms share the space.", "Our own script averages the atoms' charges, and gives any maximum of the density on a bond between two like atoms of a non-metal or metalloid to those atoms.", "Electrons between the atoms, as in an electride, count as an atom's unless the density has a maximum there.", "The values leave out spin–orbit coupling."], "structure": {"cell": {"a": 18.485, "b": 4.04, "c": 8.51, "beta": 107.52}, "sites": [["Y", "4i", 0.1611, 0, 0.6031], ["Y", "4i", 0.176, 0, 0.1172], ["Y", "4i", 0.4896, 0, 0.728], ["Au", "4i", 0.3211, 0, 0.6317], ["Te", "2a", 0, 0, 0], ["Se", "2c", 0, 0, 0.5], ["Se", "4i", 0.3413, 0, 0.1463]], "relaxed_in": "r²SCAN+rVV10", "starting_structure": "a calculated one from the Alexandria database"}, "values": {"mean_charges_e": {"Y": 1.74, "Au": -2.13, "Te": -1.49, "Se": -1.57}, "charges_of_unlike_sites_e": {"Y1": 1.74, "Y2": 1.77, "Y3": 1.72, "Se1": -1.65, "Se2": -1.53}, "mean_basin_volumes_Å3": {"Y": 16.1, "Au": 35.9, "Te": 38.5, "Se": 32.0}}, "ground_state": {"method": "r²SCAN+rVV10", "program": "our DFT code", "energy_above_hull_meV_per_atom": 40, "magnetic_order": "none"}, "run_times": {"this_property": ["Our DFT code, r²SCAN+rVV10 single point with Bader charges (12 atoms, 288 k-points): 22 s on 16 vCPUs (AMD EPYC)."]}}